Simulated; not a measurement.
{"formula": "HfZr2Ni2Pd2P4", "space_group": "Pm", "property": "band gap", "method": {"name": "HSE06, without phonons or spin–orbit coupling, but for the values that name the coupling", "program": "dft", "known_error": "In our tests HSE06 closed several narrow gaps, of up to 0.3 eV, and an optical one of 0.75 eV. A zero can also be false where the real crystal has a lower symmetry."}, "structure": {"cell": {"a": 6.454, "b": 3.752, "c": 7.142, "beta": 91.36}, "sites": [["Hf", "1a", 0, 0, 0], ["Zr", "1b", 0.0543, 0.5, 0.6226], ["Zr", "1b", 0.5486, 0.5, 0.4687], ["Ni", "1a", 0.8969, 0, 0.3653], ["Ni", "1b", 0.159, 0.5, 0.2509], ["Pd", "1a", 0.3736, 0, 0.752], ["Pd", "1b", 0.671, 0.5, 0.881], ["P", "1a", 0.2582, 0, 0.4099], ["P", "1a", 0.7681, 0, 0.6694], ["P", "1b", 0.2779, 0.5, 0.9526], ["P", "1b", 0.7966, 0.5, 0.1997]], "relaxed_in": "r²SCAN", "starting_structure": "a calculated one from the Open Quantum Materials Database"}, "values": {"band_gap_eV": 0.0, "band_gap_with_spin_orbit_eV": 0.0}, "ground_state": {"method": "r²SCAN", "program": "dft", "energy_above_hull_meV_per_atom": 52, "band_gap_eV": 0.0, "band_gap_with_spin_orbit_eV": 0.0, "magnetic_order": "none"}, "notes_on_the_results": {"notes": ["The valence and conduction bands overlap, by at least 0.50 eV.", "When HSE06 is made self-consistent with spin–orbit coupling, any gap is still under 0.05 eV."]}, "run_times": {"this_property": ["HSE06 single point with band energies (11 atoms, 105 k-points, bands at 14 k-points): 39 s on 16 vCPUs (AMD EPYC).", "HSE06+SOC single point with band energies (11 atoms, 105 k-points, bands at 3 k-points): 4.2 min on 32 vCPUs (AMD EPYC).", "Together these used 2.4 vCPU-hours."]}}